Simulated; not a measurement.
{"formula": "Cs3RbHg2Cl8", "space_group": "P-3m1", "property": "spin–orbit splittings at the band edges", "method": {"name": "r²SCAN with spin–orbit coupling", "program": "dft", "known_error": "In our tests on 11 semiconductors with no atom heavier than tellurium, r²SCAN's split-off energies were typically 5% under the measured ones (in Carrier and Wei, arXiv:cond-mat/0403409), while its gaps are usually too narrow, and its spin splittings have had only one test against measurement (Sakano et al., arXiv:1205.3005)."}, "notes": ["The bands, and so the gap, were made self-consistent with spin–orbit coupling, with no atom moved.", "The crystal has an inversion, which with time reversal keeps every level twofold, so no band's spins are split.", "The remaining notes are on the crystal's structure and ground state.", "The gap of a halide in r²SCAN+rVV10 is typically 25 to 35% too narrow, by our tests."], "values": {"r²SCAN_gap_without_the_coupling_eV": 3.67, "r²SCAN_gap_with_the_coupling_eV": 3.61, "valence_top_at": "Γ", "conduction_bottom_at": "Γ", "valence_spin_splitting_meV": 0, "valence_spin_splitting_coefficient_α_eV_Å": 0, "conduction_spin_splitting_meV": 0, "conduction_spin_splitting_coefficient_α_eV_Å": 0}, "structure": {"cell": {"a": 7.647, "c": 9.994}, "sites": [["Cs", "1a", 0, 0, 0], ["Cs", "2d", "1/3", "2/3", 0.4011], ["Rb", "1b", 0, 0, 0.5], ["Hg", "2d", "1/3", "2/3", 0.8349], ["Cl", "2d", "1/3", "2/3", 0.0736], ["Cl", "6i", 0.1699, 0.8301, 0.7032]], "relaxed_in": "r²SCAN+rVV10", "starting_structure": "a calculated one from the Alexandria database"}, "ground_state": {"method": "r²SCAN+rVV10", "program": "dft", "energy_above_hull_meV_per_atom": 76, "magnetic_order": "none"}, "notes_on_the_results": {"notes": ["Without the coupling, neither edge is a threefold level that lies clear of the other bands, so no split-off energy is given."]}, "run_times": {"this_property": ["r²SCAN single point, 2 runs (14 atoms): 9 s (18 k-points) and 24 s (100 k-points) on 4 vCPUs (Intel Xeon).", "r²SCAN single point with band energies, 2 runs (14 atoms, 18 k-points): 14 s (bands at 3 k-points) and 16 s (bands at 24 k-points) on 4 vCPUs (Intel Xeon).", "r²SCAN+SOC single point with band energies (14 atoms, 18 k-points, with a search for the band edges over many further k-points): 15 s on 16 vCPUs (Intel Xeon).", "Together these used 8.2 vCPU-minutes."]}}